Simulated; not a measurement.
{"formula": "Nd3CuGeS7", "space_group": "P6_3", "property": "surface energy and band edges", "of": {"face": "(1 0 -1 1)", "terminations": ["S (out of NdS), with S at 0.34 Å and Cu at 0.84 Å beneath it as cut", "S, with Nd (out of NdS) at 0.48 Å and GeS at 1.02 Å beneath it as cut"]}, "method": {"name": "r²SCAN on a slab", "program": "our DFT code"}, "notes": ["The cut isn't flat, but goes round some atoms.", "The cut breaks 13.0 Nd–S (2.84 to 3.19 Å) and 0.9 Ge–S (2.18 Å) bonds per nm², besides 0.9 Cu–Cu (2.93 Å) and 0.9 Nd–Cu (3.20 Å) contacts, for the two new faces together.", "The slab's two sides differ, so its energy and stress are their means, and any pair of numbers is in the order of the terminations.", "The slab is bare and stoichiometric. A learned potential (PET-OMat) chose its cut.", "The remaining notes are on the crystal's structure and ground state.", "Nd is calculated as trivalent, with its 4f electrons held in the core, so their moment and levels are left out. Its PAW file is pslibrary's, regenerated with an added f projector that was set by agreement with VASP.", "r²SCAN puts Cu's and Ag's filled d levels too high, so such a compound's gap is typically 0.6 to 1.1 eV too narrow, and can close."], "caution": "Some of these results are doubtful; see the notes after them.", "structure": {"cell": {"a": 10.191, "c": 5.857}, "sites": [["Nd", "6c", 0.1276, 0.3567, 0], ["Cu", "2a", 0, 0, 0.4686], ["Ge", "2b", "1/3", "2/3", 0.5832], ["S", "2b", "1/3", "2/3", 0.2106], ["S", "6c", 0.0905, 0.2514, 0.4795], ["S", "6c", 0.1051, 0.5838, 0.7354]], "relaxed_in": "r²SCAN", "starting_structure": "a calculated one from the Materials Project", "slab": {"atoms": 120, "thickness_A": 24.4, "surface_cell": {"a": 10.19, "b": 11.75, "gamma": 64.3}}}, "values": {"mean_surface_energy_J_per_m2": null, "ionisation_energy_eV": null, "electron_affinity_eV": null}, "ground_state": {"method": "r²SCAN", "program": "our DFT code", "energy_above_hull_meV_per_atom": 0, "magnetic_order_without_4f_moments": "none"}, "notes_on_the_results": {"notes": ["As cut, the slab has an electric field inside, from a polar cut or from charge that passes between its sides, and it wasn't relaxed. Another termination of this face needn't have one. Such a field tilts a slab's levels, and makes its energy depend on its thickness. So its figures are unreliable, and none is given as a value."], "on_the_method": {"known_error": "None applies, since it gives no value."}}, "run_times": {"this_property": ["The learned potential PET-OMat, first guess at the structure, which DFT may not use (24 atoms): 10 s on 4 vCPUs (AMD EPYC).", "The learned potential PET-OMat, screening and relaxations of candidate slabs, 5 runs (at most 128 atoms): from 70 s (1 face) to 6.8 min (13 faces) on 16 vCPUs, summing to 14 min.", "Our DFT code, r²SCAN relaxation in a fixed cell, 6 runs (cell with vacuum): from 34 s (48 atoms, 6 k-points, 5 steps) to 62 s (72 atoms, 6 k-points, 5 steps) on 16 vCPUs (Intel Xeon), summing to 5.2 min.", "Our DFT code, r²SCAN single point, 23 runs: from 17 s (48 atoms, 6 k-points, cell with vacuum) to 32 min (120 atoms, 30 k-points, cell with vacuum) on 16 vCPUs, summing to 2.1 h.", "Our DFT code, r²SCAN single point, 7 runs: from 19 s (24 atoms, 20 k-points) to 1.7 min (48 atoms, 3 k-points, cell with vacuum) on 4 vCPUs (Intel Xeon), summing to 7.3 min.", "Our DFT code, r²SCAN single point with band energies, 3 runs (72 atoms, 8 k-points, bands at 18 k-points, cell with vacuum): 2.4 to 4.6 min each on 16 vCPUs (Intel Xeon), summing to 10 min.", "Our DFT code, r²SCAN single point with band energies, 2 runs (24 atoms, bands at 1 k-point): 14 s (16 k-points) and 30 s (36 k-points) on 4 vCPUs (Intel Xeon).", "Our DFT code, HSE06 single point with band energies (24 atoms, 36 k-points, bands at 3 k-points): 5.1 min on 16 vCPUs (Intel Xeon).", "Our DFT code, HSE06 single point, 3 runs (48 atoms, cell with vacuum): from 13 min (3 k-points) to 52 min (6 k-points) on 16 vCPUs (Intel Xeon), summing to 82 min.", "Together these used 66 vCPU-hours.", "These runs were for 9 cuts of its faces together."]}}